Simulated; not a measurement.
{"formula": "ZnS", "space_group": "P6_3mc", "property": "point defect", "of": {"defect": "Cl on S's site"}, "method": {"name": "r²SCAN supercell at one k-point, searched from several starting structures in PBEsol, corrected for its size, and set against HSE06's band edges, with the energies of the states that are stable or nearly so from a larger supercell of 96 atoms", "program": "VASP 6.6.1, with our DFT code for the band edges and the permittivity, and pydefect 0.10.1 for the correction", "known_error": "Twenty donors' levels were 0.15 eV from measured ones on average, but the seven deeper than 0.1 eV were 0.4 off and the worst 1.4; formation energies were 0.5 eV off for Schottky and Frenkel pairs, nearly all in halides, and a like calculation of neutral oxygen vacancies was 0.8 eV off; those tests had no larger supercell."}, "notes": ["Charges from +1 to −1 were calculated, in a supercell of 48 atoms whose images lie 9.8 Å apart. There, at one mean-value k-point, away from Γ, VASP relaxed twelve defect structures with PBEsol, and then, with r²SCAN, the best at each charge that the defect held. A relaxation stops, often at its first step in the second functional, once it is predicted to gain under 4 meV more in the first or 8 meV in the second, and that gain is counted. One that runs out of steps may have up to 50 meV left. The size correction (after Kumagai and Oba) uses a static permittivity of 8.2 to 8.8 by axis.", "The remaining notes are on the crystal's structure and ground state.", "The gap in r²SCAN is typically 20 to 30% too narrow, by our tests."], "caution": "Some of these results are doubtful; see the notes after them.", "values": {"host_band_gap_eV": 3.44, "stable_charges": [1, -1], "transition_levels": [{"charges": "+1/-1", "above_valence_band_eV": 3.24, "below_conduction_band_eV": 0.19}], "formation_energy_with_fermi_level_at_valence_band_top_eV": {"+1": -1.38, "-1": 5.1}, "formation_energy_with_fermi_level_in_mid_gap_eV": 0.33, "growth_for_these_energies": {"favours_the_defect": "most", "chemical_potentials_from_elements_at_0_K_eV": {"Cl": -2.07, "S": -1.96}, "in_equilibrium_with": ["elemental Zn", "solid ZnCl₂ from the Materials Project"]}}, "structure": {"cell": {"a": 3.806, "c": 6.245}, "sites": [["Zn", "2b", "1/3", "2/3", 0], ["S", "2b", "1/3", "2/3", 0.3743]], "relaxed_in": "r²SCAN", "starting_structure": "a measured one from the Crystallography Open Database"}, "ground_state": {"method": "r²SCAN", "program": "our DFT code", "energy_above_hull_meV_per_atom": 0, "magnetic_order": "none"}, "notes_on_the_results": {"notes": ["Aligned by the mean electrostatic potential, HSE06's valence-band top lies 0.46 eV below r²SCAN's, and its conduction-band bottom 0.20 eV above r²SCAN's, whose gap is 2.78 eV with the supercell's settings. Unless it is said below, a deep level stays put while those edges move, so its depth changes by that edge's shift.", "With r²SCAN, VASP also relaxed the states that are stable or nearly so in a larger supercell, of 96 atoms whose images lie 12.5 Å apart, and corrected them likewise. That changed their energies by +0.01 eV at +1 and 0.00 eV at −1. The results include those changes, while the structures and any other state's energy are the first cell's. Counting from the valence-band top, the first cell alone gave (+1/−1) at 3.25 eV.", "The level (+1/−1) takes more than one electron at once (negative U), and there the charge 0 lies 0.15 eV higher by a hydrogen-like estimate.", "At a charge of +1, it has 4 Zn at 2.54 to 2.58 Å, where S had 4 Zn at 2.33 Å. At a charge of −1, it has 3 Zn at 2.33 to 2.59 Å, where S had 4 Zn at 2.33 Å (of which 1 Zn is now 3.23 Å away), and lies 1.0 Å off the site, and one Zn atom has moved 1.2 Å off its site.", "Cl₂ is taken as no richer than at 1000 K and 1 bar, and all else is at 0 K. With the Fermi level less than 1.38 eV above the valence-band top its energy is below zero, so it would form until it had pushed the Fermi level back.", "Only the nearest neighbours are listed, so longer bonds may be left out. HSE06 often makes so wide a gap too narrow, by a few tenths of an eV or, in the widest, by over 2 eV, so levels may lie further from one edge or both than is given, and one just inside the true gap may be missed. The edges' error also passes into the formation energies of charged states, and of those with a shallow or localised carrier.", "Another form of this crystal is 3 meV per atom lower, so this one may be unstable to a distortion that this supercell can't hold."]}, "run_times": {"this_property": ["Our DFT code, r²SCAN single point (4 atoms, 144 k-points): 4 s on 4 vCPUs (Intel Xeon 6975P-C).", "Our DFT code, HSE06 single point (4 atoms, 144 k-points): 5 s on 16 vCPUs (AMD EPYC).", "Our DFT code, r²SCAN single point with band energies (4 atoms, 320 k-points, bands at 4 k-points): 2 s on 4 vCPUs (AMD EPYC 9R45).", "Our DFT code, r²SCAN DFPT Γ-point phonons, permittivity and Born charges with their ground state (4 atoms, 245 k-points, further k-points of its own for the field's response): 39 s on 4 vCPUs (Intel Xeon Platinum 8488C).", "pydefect, finite-size charge corrections, 17 runs: 2 to 4 s each on 4 vCPUs (AMD EPYC), summing to 49 s.", "Its runs, timed or not, include those on the perfect crystal, and any on an element, but not those behind its hull of competing phases."]}}